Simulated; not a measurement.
{"formula": "HfIrCuIn", "space_group": "F-43m", "property": "plasma frequency and Fermi velocity", "method": {"name": "r²SCAN", "program": "The DFT code and BoltzTraP2 26.3.1", "known_error": "In our tests on 28 metals, its plasma frequencies missed the measured ones by 13% in the median and were mostly too high, most of all in the magnets Fe and FeSn, at 1.7 and 2.6 times the measured."}, "notes": ["BoltzTraP2 interpolated the bands from 120 irreducible k-points. The sums over the Fermi surface are at 300 K, without spin–orbit coupling. The plasma frequency is Drude's, unscreened. All electrons are taken to have one mean free path λ, which isn't calculated. Correlations that make electrons heavier are left out."], "structure": {"cell": {"a": 6.438}, "sites": [["Hf", "4a", 0, 0, 0], ["Ir", "4c", 0.25, 0.25, 0.25], ["Cu", "4d", 0.75, 0.75, 0.75], ["In", "4b", 0.5, 0.5, 0.5]], "relaxed_in": "r²SCAN", "starting_structure": "a calculated one from the Open Quantum Materials Database"}, "values": {"plasma_frequency_eV": 4.68, "rms_fermi_velocity_1e5_m_per_s": 5.08, "resistivity_times_mean_free_path_1e-16_ohm_m2": 11.7}, "ground_state": {"method": "r²SCAN", "program": "dft", "energy_above_hull_meV_per_atom": 72, "magnetic_order": "none"}, "notes_on_the_results": {"notes": ["On their own k-mesh, these sums have 0.54 states per eV and atom at the Fermi level."]}, "run_times": {"this_property": ["r²SCAN single point with band energies, 3 runs (4 atoms, 9×9×9 k-mesh): from 8 s (bands at 47 k-points) to 18 s (bands at 320 k-points) on 4 vCPUs (AMD EPYC), summing to 37 s.", "BoltzTraP2, band interpolation and Boltzmann transport, 2 runs (4 atoms, 3 bands): 7 s (47 irreducible k-points) and 7 s (120 irreducible k-points) on 4 vCPUs (AMD EPYC).", "Together these used 3.4 vCPU-minutes."]}}